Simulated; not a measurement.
{"formula": "MgCdSeS", "space_group": "R3m", "property": "refractive index and optical absorption", "method": {"name": "r²SCAN+rVV10 by independent particles, moved to HSE06's gap, without excitons, local fields, phonons or spin–orbit coupling", "program": "dft", "known_error": "In our tests on 54 crystals with direct gaps over 1.2 eV, it missed the refractive index measured below the gap by 3% on average, while Abbe numbers were about a quarter too high, and absorption near the edge was often only half the measured."}, "notes": ["The onsets share the error of HSE06's gap. In our tests on 150 semiconductors to which it gave 1 to 4 eV, HSE06 missed the measured gap by 0.3 eV on average, and was up to about 1 eV too narrow in ionic ones.", "The remaining notes are on the crystal's structure and ground state.", "The gap in r²SCAN+rVV10 is typically 20 to 30% too narrow, by our tests."], "caution": "Some of these results are doubtful; see the notes after them.", "structure": {"cell": {"a": 4.15, "c": 20.441}, "sites": [["Mg", "3a", 0, 0, 0], ["Cd", "3a", 0, 0, 0.4907], ["Se", "3a", 0, 0, 0.8745], ["S", "3a", 0, 0, 0.3667]], "relaxed_in": "r²SCAN+rVV10", "starting_structure": "a calculated one from the Alexandria database"}, "values": {"refractive_index_at_long_wavelengths": 2.22, "electronic_permittivity": 4.93, "refractive_index_at_589_nm": 2.36, "refractive_index_at_589_nm_by_polarisation": {"across c": 2.38, "along c": 2.34}, "birefringence_at_long_wavelengths": 0.0, "birefringence_at_589_nm": 0.039, "abbe_number": null, "onset_of_direct_absorption_at_1_per_μm_eV": 2.38, "onset_above_band_gap_eV": 0.04, "onset_of_direct_absorption_at_10_per_μm_eV": 3.74, "direct_absorption_at_589_nm_per_μm": 0, "efficiency_of_an_ideal_solar_cell_0.5_μm_thick_by_direct_absorption_percent": 14.1}, "ground_state": {"method": "r²SCAN+rVV10", "program": "dft", "energy_above_hull_meV_per_atom": 68, "magnetic_order": "none"}, "notes_on_the_results": {"notes": ["Every transition is moved up by 0.47 eV, which makes the least direct gap 2.34 eV, as in HSE06. That is also its band gap.", "The transition across r²SCAN+rVV10's least direct gap, at Γ, is allowed: its Kane energy 2|p|²/m is 5.42 eV, as a mean over polarisations (8.1 across c and 0.00 along c). That is summed over the 2 transitions within about 0.03 eV of the lowest.", "Some polarisation reaches 1 per μm at 2.36 eV, and at 2.88 eV all of them do, a spread of 0.53 eV. By axis, it is first reached at 2.36 eV across c and 2.88 eV along c.", "Up to 9 eV, the mean ε₂, smoothed, has peaks of 9.0 at 6.1 eV and 7.7 at 7.8 eV.", "The mean index rises by 0.1359 from 656 to 486 nm, for an Abbe number of 10.0, which doesn't count, since the crystal absorbs at or near those wavelengths.", "Sunlight (AM1.5G) offers 8.4 mA/cm² above the band gap of 2.34 eV, of which a film 500 nm thick on a mirror, with no reflection at its front, absorbs 7.5. With only the radiative loss of a perfect absorber with that gap, a film's efficiency would be 14.1%.", "Spin–orbit coupling, which is left out, narrows the least direct gap by 0.14 eV, and may move the onsets by as much."]}, "run_times": {"this_property": ["HSE06 single point with band energies (4 atoms, 108 k-points, bands at 1 k-point): 14 s on 16 vCPUs (AMD EPYC).", "r²SCAN+rVV10 single point with independent-particle optics, 2 runs (4 atoms, 196 k-points): 8 s (1 k-point for the optics, 8 empty bands) and 50 s (20 empty bands) on 4 vCPUs (AMD EPYC).", "Together these used 7.6 vCPU-minutes."]}}